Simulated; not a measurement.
{"formula": "SiC", "space_group": "F-43m", "property": "the elastic constants, and the bulk, shear and Young's moduli", "method": {"name": "small strains, starting from the crystal as relaxed in RPBE", "program": "our DFT code", "run_in": "RPBE", "as_run": ["Our DFT code strained the relaxed crystal, in RPBE."], "in_general": "The cell is strained slightly along each independent direction, its atoms are relaxed, and the elastic constants are read from the stresses, in the ground state's own method and magnetic order. The moduli are Hill's means for a dense polycrystal at 0 K. They say how a perfect crystal gives at first, and nothing of when it yields or breaks. Our DFT code, VASP or ABINIT gives the forces and stresses, and our own scripts fit the constants to them. Outside our DFT code they also relax the atoms, and they correct VASP's stress for its cutoff."}, "notes": ["Our DFT code strained the relaxed crystal, in RPBE."], "values": {"bulk_modulus_in_GPa": 206, "shear_modulus_in_GPa": 183, "Young's_modulus_in_GPa": 423}, "structure": {"cell": {"a": 4.402}, "sites": [["Si", "4a", 0, 0, 0], ["C", "4c", 0.25, 0.25, 0.25]], "relaxed_in": "RPBE", "starting_structure": "a measured one from the Crystallography Open Database"}, "notes_on_the_results": {"notes": ["Elastic constants in GPa (atoms relaxed under strains of about 1%): C₁₁ = 374, C₁₂ = 121, C₄₄ = 234.", "A polycrystal, by Hill's mean: bulk modulus 206 GPa, shear modulus 183 GPa, Young's modulus 423 GPa, Poisson's ratio 0.16."]}, "run_times": {"this_calculation": ["Our DFT code, RPBE relaxation in a fixed cell for the elastic constants, 2 runs (2 atoms, 9×9×9 k-mesh, 3 steps): 2 s each on 4 vCPUs (Intel Xeon)."]}}